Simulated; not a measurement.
{"material": "amorphous Ta₇₅Ba₁₃Ge₁₂ oxide", "nominal_atomic_percent": {"Ba": 4.01, "Ge": 3.7, "O": 69.18, "Ta": 23.11}, "how_its_cells_were_made": "The learned potential PET-MAD-S 1.6 cooled 6 melts of about 101 atoms (starting temperature 4200 to 4500 K) at 93 to 98 K/ps, with its pressure corrected to DFT's, to 45% of their starting temperature, and then to 300 K in a few ps. VASP, in r²SCAN+rVV10 without spin, then relaxed each glass's atoms and volume at 0 K. Springs kept the hot anions from pairing. So fast a quench leaves more disorder than a real glass has, and the composition may really crystallise or unmix.", "cell": "Number 4 of 6. One cell's values scatter about the glass's.", "atoms_in_the_cell": {"Ba": 4, "Ge": 4, "O": 67, "Ta": 22}, "structure": {"method": "A learned potential's quench, last relaxed in r²SCAN+rVV10 by our DFT code.", "cubic_cell_side_angstrom": 11.088, "positions_angstrom": {"Ba": [[2.52, 4.39, 6.49], [8.41, 1.45, 3.24], [4.07, 0.05, 8.34], [8.94, 8.65, 10.06]], "Ge": [[5.62, 3.18, 0.46], [1.44, 8.84, 0.1], [0.95, 1.97, 8.87], [8.31, 4.82, 10.6]], "O": [[4.69, 5.93, 0.61], [0.88, 3.68, 8.57], [4.27, 3.51, 1.61], [0.17, 5.68, 3.91], [9.56, 5.06, 0.99], [4.44, 10.53, 1.24], [6.87, 4.47, 0.72], [5.03, 5.41, 7.99], [2.14, 1.53, 10.12], [1.04, 8.54, 3.39], [8.77, 5.28, 6.71], [2.45, 1.56, 1.89], [0.33, 6.02, 7.33], [9.43, 9.65, 3.33], [7.63, 6.54, 10.93], [2.21, 3.97, 2.84], [1.98, 8.84, 7.14], [4.77, 8.62, 6.72], [10.79, 3.95, 5.96], [7.43, 7.49, 8.2], [3.82, 9.04, 3.89], [4.17, 2.58, 7.7], [1.49, 10.46, 0.98], [7.83, 7.6, 2.23], [8.59, 3.01, 10.54], [3.05, 10.66, 5.8], [11.04, 10.75, 6.12], [4.97, 4.04, 10.0], [4.61, 3.64, 4.36], [8.55, 8.7, 5.82], [6.47, 9.11, 4.1], [8.86, 10.89, 8.35], [10.56, 0.64, 1.68], [7.91, 3.87, 4.45], [9.67, 5.33, 9.45], [10.91, 8.75, 1.05], [2.3, 2.18, 4.78], [0.63, 7.91, 9.93], [2.76, 7.97, 0.88], [6.2, 5.54, 3.0], [4.58, 0.78, 3.55], [5.43, 8.21, 1.52], [10.4, 8.63, 7.75], [3.4, 6.38, 2.9], [2.63, 6.49, 8.54], [5.69, 10.04, 10.21], [8.04, 0.34, 10.79], [10.09, 3.58, 3.33], [8.43, 0.38, 5.6], [2.46, 6.91, 5.29], [6.98, 1.86, 8.5], [6.84, 10.65, 2.12], [5.3, 1.68, 10.52], [6.26, 6.25, 5.65], [2.81, 9.56, 10.06], [1.02, 11.07, 3.79], [4.85, 7.56, 9.83], [0.47, 3.1, 0.87], [8.84, 6.54, 4.35], [2.6, 5.02, 10.73], [7.28, 4.68, 8.95], [6.45, 1.99, 1.54], [9.56, 2.71, 8.02], [10.76, 1.22, 9.89], [1.54, 1.32, 7.37], [6.33, 3.83, 6.53], [1.2, 5.98, 1.68]], "Ta": [[6.21, 4.64, 4.68], [8.71, 1.57, 9.33], [1.67, 6.83, 3.53], [5.13, 10.09, 3.0], [5.74, 3.29, 8.27], [3.1, 5.15, 1.45], [3.34, 8.66, 5.74], [4.01, 5.86, 9.63], [6.49, 6.52, 1.39], [10.27, 4.5, 7.89], [3.46, 2.43, 3.28], [0.0, 10.03, 2.48], [1.09, 1.28, 0.65], [1.52, 0.55, 5.53], [9.29, 10.26, 6.62], [4.33, 8.89, 11.08], [8.17, 8.34, 3.98], [7.0, 5.96, 7.48], [6.3, 0.32, 0.43], [11.0, 4.51, 1.95], [0.86, 7.67, 8.07], [9.6, 4.84, 4.81]]}}, "density": {"method": "The volume that VASP's r²SCAN+rVV10 gave after the learned potential's quench.", "known_error": "It was 4% from the measured density (root mean square) in 45 oxide glasses and dense films.", "g_per_cm3": 7.18}, "thermal_conductivity": {"method": "Calculated by the harmonic theory of Allen and Feldman, in r²SCAN+rVV10 without spin, by our plane-wave PAW DFT code. That relaxed the cell's atoms again at its volume, to 0.003 eV/Å, and found its force constants by perturbation theory, at 500 eV and Γ. They were interpolated to 4×4×4 wavevectors, with the long-ranged forces of the Born charges. A mode's diffusivity sums its couplings to the others by the heat flux, and we gave that sum's delta function a Gaussian's standard deviation of 1.1 meV, which is four spacings of the lower half of the modes. The modes have Bose–Einstein statistics, and the structure is frozen at every temperature. Anharmonicity, the long free paths of sound waves, any electrons' heat and a film's interfaces are left out.", "known_error": "It usually reads low, and it failed its check on films. For about 55 bulk oxide glasses at room temperature, it gave a median 0.8 of the measured value, and 0.65 to 1.1 for eight in ten. About a quarter of those were measured as diffusivities, which we multiplied by our own heat capacities. For 19 oxide and nitride films the median was 0.8 too, but that range was 0.5 to 1.6, and it predicted the changes between one laboratory's films no better than assuming none. In–Zn and In–Ga–Zn oxides read 0.45 to 0.75, and no oxide of Hf or Zr could be checked. Other temperatures are nearly unchecked, and the cold values can be much lower still, as Si₃N₄'s was at 100 K.", "at_300_k_w_per_m_k": 0.604, "along_x_y_and_z_at_300_k_w_per_m_k": [0.569, 0.568, 0.674], "by_temperature_w_per_m_k": {"100 K": 0.333, "150 K": 0.438, "200 K": 0.512, "250 K": 0.565, "300 K": 0.604, "400 K": 0.653, "500 K": 0.682, "600 K": 0.699}}, "dielectric_response": {"method": "Perturbation theory in r²SCAN+rVV10 by our DFT code, on a shifted 2×2×2 mesh, with the ions' part from the harmonic modes at Γ. One soft mode can dominate that part in a cell.", "known_error": "These weren't themselves checked against measurements. In 356 oxide cells both constants were a median 2% above those of a method in VASP, whose static constant erred by about 25% against measured oxides. That one was 1.6 to 1.8 times too high for five of nine films with much La or Zr, and only 0.4 to 0.6 of the four highest measured constants, those of Nb₂O₅, SrTa₂O₆, LaLuO₃ and a bismuth borate.", "electronic_dielectric_constant": 4.05, "static_dielectric_constant": 19.4, "mean_born_charges_e": {"Ba": 2.92, "Ge": 4.03, "O": -2.37, "Ta": 5.95}}, "run_times": ["r²SCAN+rVV10 relaxation, perturbation theory with a field and Allen–Feldman sums in our DFT code (97 atoms): 532 s on 16 vCPUs (AMD EPYC)."]}